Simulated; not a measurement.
{"material": "amorphous Mg₅₀Si₄₀Ta₁₀ oxynitride with 35% N", "family": "silicate, aluminate and oxynitride glasses", "design": {"Al": 0, "Mg": 50, "Sr": 0, "La": 0, "Y": 0, "Sc": 0, "Ta": 10, "Ti": 0, "nitrogen": 35}, "nominal_atomic_percent": {"Mg": 21.56, "Si": 17.25, "Ta": 4.31, "O": 36.97, "N": 19.91}, "method": "A learned potential (a NEP fitted to r²SCAN) cooled 16 melts of about 399 atoms from 3895 K at 7 K/ps in LAMMPS. Anions were kept from pairing in the melts, and any percentage of N in the name is of the anions. The densities and neighbours are the potential's, at 300 K, over the 16 that stayed amorphous. The mean coordination counts the anions around a cation, which lie within 2.7 Å of Mg, 2.1 Å of Si and 2.6 Å of Ta, or 0.1 Å more for nitrogen. The neighbours are counted in the same way. The rest are means over small cells, which the potential quenched faster. r²SCAN in the DFT code relaxed the atoms without spin, in a cell whose volume the potential had set, and HSE06 was run on the result. A gap lies between a cell's highest filled and lowest empty levels at Γ, so tail and defect states count. The formation energy is from the elements' crystals and O₂ and N₂ molecules, with no correction. The quench is many orders of magnitude faster than any real melt's, and the glass has no hydrogen or pores, so a deposited film may be denser or lighter. This composition may crystallise, unmix or lose nitrogen when it is really melted.", "check_against_measurements": {"summary": "This method's density was compared with 56 measurements on bulk silicate, aluminate and oxynitride glasses, of which 23 were new after the potential's last refit. It was 4% low on average and 11% low at worst, in the only glass with Ta, and a change between two glasses was off by 3.7% (root mean square). Only one glass had Ti, and every one with nitrogen also had Mg, Sr, Sc, Y or La. The number density is the same quantity over the known mean mass, so it has the same errors. No deposited film was compared, and nor was any gap, formation energy or coordination number.", "properties": {"density": {"bar": "met", "least_change_taken_as_resolved": "8%"}, "number density": {"bar": "met", "least_change_taken_as_resolved": "8%"}}}, "density_g_per_cm3": {"mean": 3.646, "standard_error": 0.009}, "atoms_per_nm3": {"mean": 82.612, "standard_error": 0.199}, "mean_coordination": {"mean": 4.533, "standard_error": 0.007}, "formation_energy_ev_per_atom": {"mean": -2.229, "standard_error": 0.009}, "r2scan_gap_ev": {"mean": 3.104, "standard_error": 0.068}, "hse06_gap_ev": {"mean": 4.019, "standard_error": 0.049}, "each_glass_density_g_per_cm3": [3.675, 3.624, 3.675, 3.601, 3.651, 3.668, 3.592, 3.576, 3.687, 3.66, 3.701, 3.64, 3.635, 3.644, 3.649, 3.662], "neighbours": {"Mg": {"O": {"number": 3.478, "distance_angstrom": 2.099}, "N": {"number": 1.354, "distance_angstrom": 2.208}}, "Si": {"O": {"number": 2.134, "distance_angstrom": 1.656}, "N": {"number": 1.868, "distance_angstrom": 1.723}}, "Ta": {"O": {"number": 2.425, "distance_angstrom": 2.036}, "N": {"number": 2.745, "distance_angstrom": 2.021}}}, "small_cells": {"asked": 6, "relaxed": 5, "with_hse06": 5, "whose_relaxation_ended_early": 0, "with_crystalline_order": 0}, "run_times": ["a learned potential's quench at 7 K/ps in LAMMPS, 4 melts to a run, 4 runs (399 atoms): 3,390 to 5,241 s each on 4 vCPUs (AMD EPYC, Intel Xeon).", "a learned potential's quench of 6 small cells in LAMMPS (79 atoms): 230 s on 4 vCPUs (AMD EPYC).", "r²SCAN relaxation, 5 runs (79 to 83 atoms): 44 to 113 s each on 16 vCPUs (AMD EPYC, Intel Xeon).", "r²SCAN single point, 5 runs (79 to 83 atoms): 7 to 19 s each on 16 vCPUs (AMD EPYC, Intel Xeon).", "HSE06 single point, 5 runs (79 to 83 atoms): 19 to 26 s each on 16 vCPUs (AMD EPYC, Intel Xeon)."]}